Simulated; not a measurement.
{"film": "amorphous In–Al–Zn oxide (In:Al:Zn = 3:1:2)", "defect": "one H in an oxygen vacancy", "series": "Single H atoms in oxygen vacancies in amorphous In–Al–Zn oxide (In:Al:Zn = 3:1:2), from site to site", "method": "Plane-wave PAW DFT in our DFT code, at the one k-point (¼, ¼, ¼) and at the film's own fixed lattice. r²SCAN found the structures, with the middle of a smooth cutoff at 330 eV in the searches and then at 540 eV. HSE06, DD-PBE0 and HISS are single points at those structures, at 510 eV. DD-PBE0 has 1/ε∞ = 0.274 of exact exchange, by the film's calculated ε∞, and HISS is a double range-separated hybrid. An even number of electrons was relaxed without spin, and then tested for a lower magnetic state in r²SCAN, but in the hybrids only at saddles with a narrow gap. \"HSE06, relaxed\" is no single point, but has each structure converged again in HSE06. At each charge DFT relaxed starting structures about the site, and for a full shell that stayed there a learned potential proposed more. The lowest form at the site was taken, which needn't be the lowest in the cell. Where hops were searched, it then settled, step by step, into any lower minimum that it reaches with its electrons kept, either over less than 0.2 eV or, if that minimum is no hop away, by a way no higher than its lowest hop. Values are for the settled form unless they say otherwise. Only forms with the H on metal were searched, and a hydroxyl beside trapped electrons may lie lower, as one did by 1.1 eV in r²SCAN in a cell of amorphous SnO₂. Further electrons count as the defect's if a metal within 4.2 Å of the H has a good share of them, so their trap may be a new bond beside it. Some starts at −1 moved metals, an O or the H by 1 to 3 Å to make room for one, and how fast such a form arises is unknown. The learned potential followed up only the first round of those starts, and only where that gave a new or lower form. A formation energy has the Fermi level at the conduction edge, counts O from ½O₂ and H from ½H₂ at rest, and has Kumagai and Oba's correction for a charge's images. A level (q/q′) is the Fermi level at which those charges tie. Levels are counted from the same method's conduction edge in the perfect cell, with its atoms at rest, so a negative one is in the gap and a positive one in the band. That edge is at Γ, from a 2×2×2 mesh. Electrons that spread over more than a quarter of the atoms are the band's, and give no value. Atoms' shares and charges, lengths and harmonic wavenumbers are r²SCAN's. A free energy adds the ideal gas and three modes for each atom that comes or goes, and no other change in the film's vibrations or edges. To see whether the glass itself had relaxed, each full shell's form was undone, with any missing O put back in the best of up to 25 holes. A form one hop away wasn't, and may include such a gain. It's the end of one of the lowest few hops, and others may end lower. A metal counts as bonded to O and to H within 2.65 and 2.45 Å for In, 2.35 and 2.2 Å for Al and 2.5 and 2.25 Å for Zn. A bond to O is broken or made if it passes that by 0.15 Å on both sides. Coordinates are in Å from the O, the vacant site, the H or the middle of two H.", "film's_making": "The film is modelled by 6 cubic and periodic cells of 154 atoms, with no surface and no hydrogen of their own. They're fully oxidised (In at +3, Al at +3, Zn at +2), so no cation dopes them, and they have no carriers. A learned potential cooled each from a melt, at 30 K/ps from 1,900 to 700 K, at no pressure. Its cations began mixed at random, and cells so small can't show whether they would separate. r²SCAN relaxed the cells to zero pressure, though a cube keeps a shear stress, mostly of 1 to 2 GPa, and aged them: it put a vacancy (neutral, and +2) or a proton at each O, or a hydride beside each metal atom, relaxed, undid that and relaxed again, and kept forms that were over 0.04 eV lower with no O–O or metal–metal bond. A wider search can still find lower ones. A sputtered or ALD film isn't made so, and its structure may differ.", "known_errors": "A random sample of defects was repeated, across some tens of amorphous oxides of In or Sn with various other cations. At the same structures, 34 r²SCAN levels differed in VASP by 0.03 eV, and 70 formation energies by 0.05 (root mean squares; 2 and 4% of the gap). From each method's conduction edge, 136 levels lay on average 0.53 eV higher in r²SCAN than in the RPA with G₀W₀'s edge, and 0.38 higher in HSE06 (20 and 14% of G₀W₀'s gap). DD-PBE0's and HISS's differed from the RPA's by 2 and 4% of it (root mean squares), though their gaps are 19 and 23% wider. None of those was a one-electron level, or that of a hydroxyl's own search. The following tests are of the same methods in amorphous In–Ga–Zn oxides, and not in this film. At 34 sites r²SCAN's search was repeated with twice the effort and another seed. Of their 60 forms, 49 kept their energy within 0.05 eV. Seven came out lower, by up to 0.4 eV (about 30% of r²SCAN's gap), and four higher, by up to 0.75. Forms in five compositions were relaxed again in cells eight times as large, in r²SCAN at the lower cutoff and with no new search. Some bare vacancies then gave their electrons to the band, and fell by 0.4 to 1.5 eV (30% of r²SCAN's gap or more), so the small cell can hold forms that a film wouldn't. They were all three neutral ones whose filled level lay within 0.3 eV of the conduction edge, three of 13 from there to 0.7, and seven of nine at +1 within 0.6, but none of 13 deeper forms. With electrons kept at the defect, 39 levels moved by 0.05 eV (root mean square; 4% of that gap), and 81 formation energies by 0.06, but 20 others, in which more than five atoms move over 0.5 Å, by 0.18 (15%). Those tests were made before starts that rearrange the film were added at −1. With about twice the starts, that form's energy then stayed within 0.05 eV at 11 of 16 sites, fell at two, by up to 0.7 eV (about half of r²SCAN's gap), and rose at three, by up to 0.5. In cells eight times as large, 20 forms with two electrons trapped beside one H were relaxed again too. Five of the nine whose filled level lay over r²SCAN's conduction edge or within 0.3 eV of it gave them to the band, but none of 11 deeper ones. With their electrons kept, their levels moved by 0.05 eV (root mean square; 3% of r²SCAN's gap).", "lab_check": "Nothing that this method gives for defects in this film has been checked against measurements. Against six measured amorphous oxides with Sn or Mg, HSE06's gaps were on average 31% too narrow, and HISS's and DD-PBE0's 12 and 15% off (root mean squares). What follows is of the same method in oxides of In, Ga and Zn alone. We found no measured thermodynamic level or formation energy of this defect in an amorphous film, so those and their trends with composition are unchecked. In crystalline ZnO, r²SCAN makes H on an O site a shallow donor, as is observed. Five of hydrogen's harmonic wavenumbers in crystalline ZnO and In₂O₃ were 5.3% from measured ones in r²SCAN (root mean square, with the stretches' anharmonicity taken out), which just misses our bar of 5%. This defect's two were 8% low and 5% high. HSE06's gap of amorphous InGaZnO₄ is 21% under measured ones, and DD-PBE0's and HISS's are 8 to 9% over.", "cell": {"atoms": "In33 Al11 Zn22 O88", "side_Å": 12.41, "film's_density_g/cm³": 5.88}, "site": "cell 6, site 90 (In3Zn), an O that was chosen at random, apart from its cell's others", "that_O_in_the_perfect_film": {"its_metals_(and_how_many_O_each_has)": "Zn at 1.99 Å (4 O), In at 2.06 Å (5 O), In at 2.18 Å (6 O), In at 2.28 Å (6 O)", "Bader_charge_e": -1.3, "electron's_potential_energy_over_the_mean_at_O_eV": -0.11, "atoms_within_3.5_Å_xyz": "O 0.00 0.00 0.00; Zn 1.94 -0.42 0.08; In -1.53 1.37 -0.07; In -0.38 -1.64 1.40; In -0.28 -0.96 -2.05; O 1.97 -0.60 -1.85; O -0.07 -2.68 -0.79; O -2.27 -0.10 -1.73; O 1.83 -1.95 1.30; O -1.20 1.90 2.02; O -2.49 -1.12 1.34; O -0.08 0.97 -3.12; O 3.09 0.84 0.97; O -0.02 -0.81 3.31; In 2.11 2.66 0.63; O -1.29 2.92 -1.35; Zn 1.97 1.13 -2.65"}, "cell's_gap_eV": {"r²SCAN": 1.39, "HSE06": 2.46, "DD-PBE0": 3.39, "HISS": 3.39, "HSE06, relaxed": 2.51}, "calculated_static_permittivity_in_the_correction": 13.8, "charges": [{"charge": "+1", "starting_structures": "28", "hydrogen_is": "H on metal", "hydrogen": [{"nearest_O_Å": 2.602, "its_metals": "Zn at 1.78 Å (3 O), In at 1.82 Å (4 O)", "Bader_charge_e": -0.44}], "from_the_chosen_site_Å": 0.3, "film's_change": {"furthest_move": "In by 1.13 Å", "move_over_0.5_Å": "2 In, 5 O and 1 Zn", "bonds_broken": "5 In–O and 2 Zn–O", "bonds_made": "3 In–O and 6 Zn–O"}, "atoms_within_3.5_Å_xyz": "H 0.00 0.00 0.00; Zn 1.62 -0.71 0.19; In -1.55 0.94 -0.18; O 1.80 -0.77 -1.71; In -0.30 -1.34 -2.42; O -1.29 1.57 1.92; O -2.31 -0.39 -1.94; O -0.29 -2.85 -1.03; O 1.66 -2.22 1.35; O 2.93 0.54 0.97; O -0.17 0.77 -3.08; In 2.04 2.43 0.63; O -1.45 2.65 -1.30; Zn 1.87 0.93 -2.56; In -0.17 -2.38 2.38; O -2.12 -1.73 1.99; O 1.94 2.44 -1.44", "H's_wavenumbers_cm⁻¹": [1629, 625, 459], "formation_energy_eV": {"r²SCAN": 3.01, "HSE06": 2.91, "DD-PBE0": 3.32, "HISS": 3.54, "HSE06, relaxed": 2.91}, "of_which_the_images'_correction_in_r²SCAN_eV": 0.09, "a_lower_form_one_hop_away": {"hop": "from H on metal to a hydroxyl", "barrier_in_r²SCAN_eV": 1.12, "formation_energy_eV": {"r²SCAN": 2.36, "HSE06": 2.08, "DD-PBE0": 2.51, "HISS": 2.85, "HSE06, relaxed": 2.1}}, "to_add_for_a_free_energy_eV": {"note": "Those two gases can't be in equilibrium together. In H₂, water sets a far lower potential for O, which wasn't calculated."}}, {"charge": "0", "starting_structures": "12, of which 9 gave electrons to the conduction band", "hydrogen_is": "H on metal", "hydrogen": [{"nearest_O_Å": 2.757, "its_metals": "Zn at 1.93 Å (3 O), In at 2.05 Å (5 O), In at 2.11 Å (4 O)", "Bader_charge_e": -0.49}], "trapped_electrons": {"of_the_highest_filled_level": "In with 4 O has 19% (and gains 0.36 e), In with 4 O has 10% (and gains 0.29 e)", "closest_of_those_metals": "In–In at 3.13 Å, against 3.93 in the perfect film"}, "from_the_chosen_site_Å": 0.36, "film's_change": {"furthest_move": "O by 0.79 Å", "move_over_0.5_Å": "1 O, 2 Zn and 1 In", "bonds_broken": "2 In–O and 3 Zn–O", "bonds_made": "3 In–O and 3 Zn–O"}, "trapped_electrons'_Kohn–Sham_level_eV": {"r²SCAN": 0.16, "HSE06": -0.3, "DD-PBE0": -1.12, "HISS": -0.83, "HSE06, relaxed": -0.4}, "formation_energy_eV": {"r²SCAN": 4.51, "HSE06": 4.41, "DD-PBE0": 4.47, "HISS": 4.85, "HSE06, relaxed": 4.4}}, {"charge": "−1", "starting_structures": "119, of which 73 gave electrons to the conduction band, 6 went to another place or bonding and 2 trapped their charge elsewhere in the film", "hydrogen_is": "H on metal", "hydrogen": [{"nearest_O_Å": 2.638, "its_metals": "Zn at 1.60 Å (3 O), In at 2.06 Å (5 O)", "Bader_charge_e": -0.45}], "trapped_electrons": {"of_the_highest_filled_level": "In with 3 O has 22% (and gains 0.77 e), In with 4 O has 12% (and gains 0.41 e)", "closest_of_those_metals": "In–In at 2.81 Å, against 3.31 in the perfect film"}, "from_the_chosen_site_Å": 1.32, "film's_change": {"furthest_move": "In by 1.22 Å", "move_over_0.5_Å": "3 In, 13 O, 2 Zn and 1 Al", "bonds_broken": "7 In–O and 4 Zn–O", "bonds_made": "6 In–O and 7 Zn–O"}, "atoms_within_3.5_Å_xyz": "H 0.00 0.00 0.00; Zn 1.35 -0.19 -0.84; In -0.13 -1.76 1.07; O 1.82 -1.91 0.13; In -1.77 1.54 -1.21; O -0.17 -0.29 2.65; O -2.23 -1.24 0.96; O -1.54 2.29 0.75; O 2.66 1.15 -0.07; O 1.64 -0.13 -2.71; In -1.34 -0.57 -3.01; O -0.26 -2.26 -2.48; O 1.18 2.74 1.70; In 1.68 2.99 -0.42", "H's_wavenumbers_cm⁻¹": [1643, 896, 546], "trapped_electrons'_Kohn–Sham_level_eV": {"r²SCAN": -0.26, "HSE06": -0.87, "DD-PBE0": -1.7, "HISS": -1.43, "HSE06, relaxed": -0.94}, "formation_energy_eV": {"r²SCAN": 4.59, "HSE06": 4.15, "DD-PBE0": 3.78, "HISS": 4.03, "HSE06, relaxed": 4.08}, "of_which_the_images'_correction_in_r²SCAN_eV": 0.09, "to_add_for_a_free_energy_eV": {"note": "Those two gases can't be in equilibrium together. In H₂, water sets a far lower potential for O, which wasn't calculated."}}], "level_(+1/−1)_from_the_conduction_edge_eV": {"r²SCAN": 0.79, "HSE06": 0.62, "DD-PBE0": 0.23, "HISS": 0.25, "HSE06, relaxed": 0.58}, "that_level_with_the_lower_forms_one_hop_away_eV": {"r²SCAN": 1.11, "HSE06": 1.03, "DD-PBE0": 0.63, "HISS": 0.59, "HSE06, relaxed": 0.99}, "stable_charge_at_the_conduction_edge,_before_any_hop": {"r²SCAN": "+1", "HSE06": "+1", "DD-PBE0": "+1", "HISS": "+1", "HSE06, relaxed": "+1"}, "those_methods_agree_on_it": true, "formation_energy_of_this_site's_vacancy_with_no_H,_before_any_settling_elsewhere,_by_charge_eV": {"+2": {"r²SCAN": 3.27, "HSE06": 3.47, "DD-PBE0": 4.3, "HISS": 4.61, "HSE06, relaxed": 3.49}, "0": {"r²SCAN": 3.36, "HSE06": 3.09, "DD-PBE0": 3.15, "HISS": 3.62}}, "energy_of_filling_it_from_H₂,_for_each_H,_with_electrons_at_the_conduction_edge_eV": {"from charge 0 to +1": {"r²SCAN": -0.34, "HSE06": -0.18, "DD-PBE0": 0.17, "HISS": -0.09}, "from charge +2 to +1": {"r²SCAN": -0.25, "HSE06": -0.56, "DD-PBE0": -0.98, "HISS": -1.07, "HSE06, relaxed": -0.58}}, "repeats": [{"method": "Exact exchange with RPA correlation in our DFT code, on r²SCAN's orbitals, with a screening cutoff of 200 eV and at the same k-point and structures. The program warns of so coarse a mesh, but in one InGaZnO₄ cell a 2×2×2 one moved a level and two barriers by under 0.01 eV (about 1% of a barrier). The gap and the edge are G₀W₀'s, on r²SCAN, with a 2×2×2 mesh and a screening cutoff of 100 eV, and the images' correction is r²SCAN's.", "cell's_gap_eV": 2.83, "level_(+1/−1)_from_the_conduction_edge_eV": 0.29}], "notes": ["At charge 0, in r²SCAN, HSE06 and relaxed HSE06, the highest filled level lies over the conduction edge or within 0.6 eV of it, so in a larger cell the band may take its electrons.", "At charge 0, the program warns of unconfirmed_state in HSE06, DD-PBE0, HISS and relaxed HSE06.", "At charge −1, in r²SCAN, the highest filled level lies over the conduction edge or within 0.3 eV of it, so in a larger cell the band may take its electrons.", "At charge −1, a start whose charge was trapped further off, and so doesn't count as this defect's, lay 0.8 eV lower in the search."], "note_on_the_runs": "A run of rough relaxations has up to four, with the time of all and the steps of the longest.", "run_times": ["rough r²SCAN relaxations of a search, in our DFT code, 84 runs (154 atoms): 87 to 1,795 s each on 4 vCPUs (AMD EPYC, AMD EPYC 9755, Intel Xeon).", "relaxations with a learned potential, and not DFT, 2 runs (154 atoms): 4 to 8 s each on one shared H100.", "r²SCAN relaxation and single point, in our DFT code, 7 runs (154 atoms): 116 to 510 s each on 8 vCPUs (AMD EPYC, Intel Xeon).", "single points in HSE06, DD-PBE0, HISS, with the search for lower states, in our DFT code, 2 runs (154 atoms): 804 to 987 s each on 16 vCPUs (Intel Xeon).", "HSE06 relaxation and single point, in our DFT code, 2 runs (154 atoms): 331 to 719 s each on 16 vCPUs (AMD EPYC, Intel Xeon).", "single points in HSE06, DD-PBE0, HISS, with the search for lower states, in our DFT code, 3 runs (154 atoms): 41 to 172 s each on one H100.", "HSE06 relaxation and single point, in our DFT code, 3 runs (154 atoms): 26 to 77 s each on one H100.", "r²SCAN force constants by finite differences, in our DFT code, 3 runs (154 atoms): 123 to 504 s each on 8 vCPUs (AMD EPYC, Intel Xeon).", "the molecule O₂ in each method, in our DFT code (2 atoms): 195 s on 8 vCPUs (AMD EPYC).", "the molecule H₂ in each method, in our DFT code (2 atoms): 158 s on 8 vCPUs (AMD EPYC).", "single point with r²SCAN, then GW, in our DFT code (154 atoms): 36 s on one H100.", "single point with r²SCAN, then the RPA, in our DFT code, 2 runs (154 atoms): 76 to 78 s each on one H100.", "single points in r²SCAN, HSE06, DD-PBE0, HISS, with the search for lower states, in our DFT code (154 atoms): 101 s on one H100.", "single points in HSE06, with the search for lower states, in our DFT code (154 atoms): 36 s on one H100."]}